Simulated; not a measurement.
{"formula": "VSe2", "space_group": "P-3m1", "property": "dilute substitutional solute", "of": {"solute": "Al"}, "method": {"name": "r²SCAN+rVV10 supercell, relaxed in a fixed cell and corrected for its strain", "program": "dft", "known_error": "In pure non-magnetic metals, plain r²SCAN missed 22 measured heats of solution by 0.13 eV on average and up to 0.5, 32 changes of volume by 0.6 Å³ and up to 3.8, with transition metals' the worst, and 18 bindings with a vacancy by 0.07 eV and up to 0.2, and all three heats at saturation were 0.3 to 0.7 eV too high; no compound was checked; no magnet was checked in this functional."}, "notes": ["One atom of Al took the place of one of V or Se in a ferromagnetic supercell of 54 atoms that repeats every 10.2 Å, and the atoms were relaxed in the fixed cell. Each of two unlike sites was calculated.", "The remaining notes are on the crystal's structure and ground state.", "Without a U, r²SCAN+rVV10 can turn an insulating sulfide or selenide with moments into a metal, as r²SCAN did GaV₄S₈ in our tests, though most such metals had no gap in HSE06 either.", "r²SCAN+rVV10 can give a metal moments that are too large, or that the real one lacks, and can choose the wrong order."], "caution": "The crystal's structure or ground state is in some doubt; see the notes after the results.", "values": {"replaces": "V", "heat_of_solution_from_its_element_eV": -1.89, "chemical_potential_of_the_replaced_atom_for_that_heat_from_its_element_eV": -2.55, "heat_of_solution_at_saturation_eV": 0.57, "change_of_volume_Å3_per_solute_atom": 1.8}, "structure": {"cell": {"a": 3.407, "c": 6.127}, "sites": [["V", "1a", 0, 0, 0], ["Se", "2d", "1/3", "2/3", 0.2498]], "relaxed_in": "r²SCAN+rVV10", "starting_structure": "a calculated one from the Materials Project"}, "ground_state": {"method": "r²SCAN+rVV10", "program": "dft", "energy_above_hull_meV_per_atom": 11, "magnetic_order": "ferromagnetic", "kind_of_order_is_decided_in_this_method": false}, "notes_on_the_results": {"notes": ["Its heat of solution on V is −1.89 eV, counted from fcc Al (space group Fm-3m), so dissolving it gives off heat. That is for the growth of the host that favours the solute most, with a chemical potential, counted from the element at 0 K, of −2.55 eV for V, in equilibrium with solid V₅Se₈ from the Materials Project and solid V₂Se₉ from the Materials Project. The heat would be 0.82 eV on Se, in the growth that favours each. At saturation the heat on V is 0.57 eV, with chemical potentials, counted from the elements at 0 K, of −2.46 eV for Al and −2.55 eV for V, in equilibrium with solid V₅Se₈ from the Materials Project, solid V₂Se₉ from the Materials Project and solid Al₂Se₃ from the Materials Project. The higher the heat at saturation, the less dissolves.", "With the Al on V, relaxing moves the nearest atoms: 6 Se by 0.01 Å outwards. The Al stays on the site, and as nearest neighbours has 6 Se at 2.50 Å. By the cell's stress and the host's bulk modulus, each atom of Al would swell the crystal by 1.8 Å³, or 9% of a mean atom's volume. The Al has next to no moment. It changes the crystal's net moment by −1.55 μB.", "On Se the Al would change the volume by +9.8 Å³, ends 1.21 Å off the site, and has 3 Se at 2.66 Å.", "No site between the atoms was calculated. Each cell was relaxed again after the Al had been pushed 0.3 Å off its place, so that no symmetry could hold it. That gained no more than 0.02 eV. A lower form may still have been missed. Zero-point motion and the entropy of vibrations are left out.", "The remaining notes are on the crystal's structure and ground state.", "Another structure of this formula, one built by analogy with a form of TaSe₂, in space group R3m, lies 5 meV per atom below the crystal.", "The magnetic order is undecided, since the lowest states are too close to rank with confidence."]}, "run_times": {"this_property": ["Choice of a supercell: 4 s on 16 vCPUs (AMD EPYC).", "r²SCAN+rVV10 single point (3 atoms, 2,592 k-points, spin-polarised): 51 s on 16 vCPUs (AMD EPYC).", "r²SCAN+rVV10 single point, 6 runs (spin-polarised): from 31 s (3 atoms, 2,592 k-points) to 5.8 min (54 atoms, 144 k-points) on 16 vCPUs, summing to 16 min.", "r²SCAN+rVV10 relaxation in a fixed cell, 6 runs (54 atoms, 18 k-points, spin-polarised): from 44 s (4 steps) to 6.7 min (12 steps) on 16 vCPUs (AMD EPYC), summing to 22 min.", "Together these used 10 vCPU-hours.", "Its runs, timed or not, include those on the perfect crystal, but not any shared ones behind its elements' energies and its competing phases."]}}